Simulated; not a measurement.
{"material": "amorphous SiO₂/largely crystalline HfO₂ with an oxide layer of 50% La and 50% Th", "family": "dipole layers between amorphous silica and largely crystalline hafnia", "design": {"dopant": "Th", "codopant": "La", "share": 50}, "added_cations_1e14_per_cm2": {"La": 3.63, "Th": 3.63}, "method": "Learned potentials made this structure. NEP89 quenched the two films, and PET-MAD relaxed them, and then, with every mass set to 25 u, melted the middle of the stack at 5000 K, held it at 3200 K for 4.5 ps, cooled it to 1400 K in 9 ps and then to 100 K, and relaxed it. r²SCAN at 500 eV (PAW, Γ point, dipole correction) then relaxed it for up to 12 steps, towards 0.12 eV/Å. Atoms tagged 0 stayed where the potentials put them, and those tagged 2 moved as one body. The undoped stacks' and crystalline oxides' values were calculated beforehand in the DFT code, with the same PAW files. A threshold shift is the vacuum step of a blank, which is the same stack with a layer of HfO₂, less this stack's.", "check_against_measurements": "This method missed its check: for six elements, differences between mean shifts were 0.32 V off, where 0.25 was allowed and predicting no change gives 0.44. That supports a large change's direction, and not its size. The other quantities are unchecked. No measured shift was compared for Th.", "limits": "There is no silicon channel, gate metal or fixed charge, and the layer was put at the interface by hand. The potentials have no explicit long-range electrostatics. PET-MAD's energies favour large dipoles more than r²SCAN's do, so it probably exaggerates differences between layers. The slab's free faces can set its gap. The melt's height is fixed by an assumed volume for each oxide, which the added thickness mostly repeats.", "note": "This is one small glass. Its step scatters from glass to glass by 0.6 to 1.2 V, depending on the layer, so only the mean of many is a prediction. A state's shares are as the DFT code divides it among the atoms, and another division would give other shares.", "zero_of_the_shifts": "The blank only adds HfO₂ to HfO₂, which should shift nothing, yet its vacuum step lies 0.26 ± 0.05 V from that of the stack with no layer, for an unknown cause. So the zero of these shifts is unsure by about that much, and those from the blank were mostly more negative than the measured ones.", "threshold_shift_of_all_cells_V": {"mean": -0.472, "standard_error": 0.069, "cells": 128, "mean_from_the_stack_with_no_layer": -0.207}, "r2SCAN": {"vacuum_step_hafnia_less_silica_eV": -0.987, "slab_gap_eV": 4.189, "highest_filled_state_shares": {"O": 0.9, "Si": 0.0, "Hf": 0.02, "La": 0.01, "Th": 0.07}, "lowest_empty_state_shares": {"O": 0.38, "Si": 0.0, "Hf": 0.45, "La": 0.1, "Th": 0.07}, "threshold_shift_V": -0.513, "largest_force_left_eV_per_angstrom": 0.559, "dopants": {"La": {"effective_coordination_number": 5.93, "oxygen_bond_angstrom": 2.478, "share_of_its_oxygens_on_Si": 0.41, "share_of_its_oxygens_on_Hf": 0.73}, "Th": {"effective_coordination_number": 5.79, "oxygen_bond_angstrom": 2.345, "share_of_its_oxygens_on_Si": 0.23, "share_of_its_oxygens_on_Hf": 0.82}}, "Si_O_Si_bridges": 42, "oxygens_on_one_Si": 13, "O_O_bonds": 0}, "structure_from_the_learned_potentials": {"cell_angstrom": [10.5, 10.5, 30.0], "elements": "O Si O O O O Si O O O Si O O O Si O O Si O Si O Si O O O Si O Si Si O Si Si O O O O Si O O O O O Si O O O O O Si Si Si Si O O O O O O O O Si O O Si Si Si O O Si O Si O O Hf O Hf Hf Hf Hf O Hf O Hf Hf O O Hf O Hf O Hf O Hf O O Hf O O O Hf O Hf O O O O O O O O O O Hf O O O O O O O O O O O Hf Hf Hf O Hf O O Hf O O O O Hf O Hf O Hf O O O O La O O La La Th La O O O O O O O Th Th Th O O O O", "tags": "0101000010011010010001010111010000100011110111101101010110111110100100111122112212211212121122221111122122211221212221111222122111121211122221211111111111111111111111", "positions_angstrom": [[2.121, 7.28, 5.426], [6.124, 8.836, 10.144], [10.264, 1.556, 8.161], [4.756, 9.858, 12.782], [2.691, 8.242, 7.915], [8.355, 8.876, 6.98], [4.831, 10.38, 6.309], [0.05, 10.174, 6.2], [5.364, 1.819, 12.081], [6.27, 8.581, 8.548], [0.687, 0.964, 6.937], [9.571, 6.118, 10.367], [1.305, 2.312, 10.13], [10.127, 7.461, 5.797], [0.869, 9.312, 12.495], [0.096, 8.623, 8.213], [5.405, 4.219, 6.576], [5.802, 4.851, 10.206], [1.073, 3.748, 7.766], [0.381, 2.865, 8.92], [3.674, 9.359, 5.731], [8.836, 4.66, 10.585], [3.021, 3.514, 5.902], [7.484, 8.458, 11.038], [0.8, 4.905, 5.442], [2.991, 1.19, 16.27], [5.198, 4.326, 14.558], [5.854, 0.286, 12.05], [0.868, 6.426, 6.009], [4.659, 3.666, 10.449], [1.425, 3.586, 6.19], [3.498, 0.993, 8.532], [4.831, 1.484, 5.835], [4.603, 10.494, 7.902], [5.995, 10.426, 10.461], [6.742, 6.724, 6.818], [9.913, 8.779, 6.75], [4.023, 2.496, 8.134], [3.61, 1.076, 10.143], [9.393, 3.374, 14.954], [9.653, 10.035, 12.218], [0.379, 3.895, 17.126], [6.857, 8.356, 7.062], [8.211, 8.189, 13.566], [7.312, 0.063, 12.68], [9.712, 3.634, 9.703], [5.752, 5.573, 11.642], [1.055, 6.288, 7.628], [0.437, 6.611, 11.113], [5.144, 3.505, 15.969], [1.317, 7.613, 8.518], [8.225, 9.226, 12.323], [0.813, 2.128, 5.787], [0.114, 7.886, 12.034], [2.126, 0.716, 7.68], [2.431, 8.647, 12.29], [2.889, 2.626, 12.069], [6.137, 9.443, 6.066], [7.357, 4.476, 9.935], [1.512, 7.152, 10.026], [4.04, 8.464, 12.307], [10.074, 0.554, 16.509], [0.337, 2.598, 12.685], [5.452, 5.758, 7.189], [4.17, 2.281, 11.098], [3.242, 7.932, 6.398], [4.287, 6.706, 6.582], [4.774, 8.173, 10.814], [4.372, 2.923, 6.591], [5.309, 5.519, 8.796], [1.429, 1.92, 11.7], [1.11, 5.406, 11.967], [1.603, 1.798, 15.656], [0.034, 4.494, 13.558], [2.525, 3.533, 22.553], [4.275, 4.947, 23.039], [9.972, 7.857, 15.072], [0.495, 1.951, 17.583], [4.275, 10.194, 23.052], [6.03, 6.059, 22.759], [6.019, 10.084, 20.028], [9.524, 3.529, 22.557], [0.775, 4.944, 23.039], [9.416, 5.886, 20.174], [7.878, 10.258, 21.021], [2.525, 0.807, 22.756], [9.462, 9.111, 20.268], [4.274, 8.82, 24.524], [8.682, 4.13, 16.749], [7.771, 3.571, 24.512], [2.507, 0.562, 19.972], [6.73, 1.537, 19.566], [9.526, 2.278, 24.141], [2.524, 8.781, 22.569], [4.272, 3.575, 24.51], [0.776, 10.192, 23.052], [7.911, 0.782, 15.217], [0.232, 7.513, 19.926], [5.752, 7.991, 16.612], [7.326, 7.17, 17.411], [4.232, 10.48, 20.924], [7.777, 4.945, 23.042], [0.775, 6.379, 24.57], [6.617, 3.277, 16.738], [4.276, 1.136, 24.569], [6.022, 3.534, 22.555], [6.023, 8.782, 22.569], [8.13, 7.366, 20.696], [7.771, 4.796, 20.881], [0.776, 1.134, 24.571], [0.778, 3.573, 24.51], [7.587, 8.904, 18.81], [2.526, 7.526, 24.148], [3.624, 2.436, 20.031], [7.781, 6.378, 24.573], [9.525, 0.802, 22.761], [6.027, 0.807, 22.759], [0.822, 10.178, 20.918], [5.378, 10.307, 18.16], [4.396, 5.36, 20.866], [7.614, 5.743, 15.989], [9.526, 6.057, 22.755], [9.523, 8.778, 22.568], [4.275, 6.38, 24.568], [6.179, 6.607, 20.597], [7.774, 10.192, 23.054], [6.026, 2.282, 24.14], [9.598, 0.207, 19.031], [2.178, 3.731, 20.393], [8.682, 8.456, 16.452], [0.542, 4.872, 20.968], [2.526, 2.283, 24.138], [2.302, 5.157, 19.072], [2.524, 6.059, 22.754], [1.835, 4.753, 14.479], [2.477, 1.282, 17.897], [4.156, 8.941, 17.335], [7.776, 1.133, 24.574], [9.527, 7.525, 24.148], [0.776, 8.82, 24.524], [6.027, 7.528, 24.15], [5.012, 8.093, 20.018], [7.771, 8.819, 24.526], [0.836, 7.071, 16.223], [4.334, 2.048, 15.882], [8.874, 2.046, 20.452], [6.311, 5.927, 18.776], [1.414, 0.357, 12.056], [5.511, 3.569, 19.132], [7.156, 6.012, 13.608], [7.887, 0.253, 17.298], [3.58, 5.115, 12.896], [0.539, 9.36, 14.15], [3.317, 10.127, 16.012], [9.6, 6.09, 14.226], [3.244, 7.172, 17.812], [8.97, 5.584, 18.266], [0.945, 2.269, 19.741], [8.773, 4.505, 12.205], [2.133, 5.397, 16.724], [9.834, 1.06, 14.326], [2.695, 7.314, 19.974], [2.747, 9.353, 18.986], [4.38, 7.216, 13.284], [8.911, 2.528, 18.038], [4.235, 4.275, 17.102]]}, "structure_after_r2SCAN": {"cell_angstrom": [10.5, 10.5, 30.0], "elements": "O Si O O O O Si O O O Si O O O Si O O Si O Si O Si O O O Si O Si Si O Si Si O O O O Si O O O O O Si O O O O O Si Si Si Si O O O O O O O O Si O O Si Si Si O O Si O Si O O Hf O Hf Hf Hf Hf O Hf O Hf Hf O O Hf O Hf O Hf O Hf O O Hf O O O Hf O Hf O O O O O O O O O O Hf O O O O O O O O O O O Hf Hf Hf O Hf O O Hf O O O O Hf O Hf O Hf O O O O La O O La La Th La O O O O O O O Th Th Th O O O O", "tags": "0101000010011010010001010111010000100011110111101101010110111110100100111122112212211212121122221111122122211221212221111222122111121211122221211111111111111111111111", "positions_angstrom": [[2.121, 7.28, 5.426], [6.095, 8.804, 10.102], [10.264, 1.556, 8.161], [5.198, 9.707, 12.803], [2.691, 8.242, 7.915], [8.355, 8.876, 6.98], [4.831, 10.38, 6.309], [0.05, 10.174, 6.2], [5.564, 1.704, 12.087], [6.27, 8.581, 8.548], [0.687, 0.964, 6.937], [9.626, 6.274, 10.393], [1.418, 2.366, 10.05], [10.127, 7.461, 5.797], [0.964, 9.316, 12.332], [0.096, 8.623, 8.213], [5.405, 4.219, 6.576], [5.872, 4.822, 10.151], [1.073, 3.748, 7.766], [0.381, 2.865, 8.92], [3.674, 9.359, 5.731], [8.916, 4.786, 10.573], [3.021, 3.514, 5.902], [7.43, 8.238, 10.884], [0.8, 4.905, 5.442], [2.83, 1.487, 15.903], [5.192, 4.488, 14.237], [6.189, 0.217, 12.023], [0.868, 6.426, 6.009], [4.875, 3.526, 10.431], [1.425, 3.586, 6.19], [3.498, 0.993, 8.532], [4.831, 1.484, 5.835], [4.603, 10.494, 7.902], [6.141, 10.391, 10.425], [6.742, 6.724, 6.818], [9.913, 8.779, 6.75], [4.023, 2.496, 8.134], [3.708, 1.009, 10.141], [9.368, 3.384, 14.735], [9.965, 9.348, 11.362], [0.445, 4.322, 16.74], [6.857, 8.356, 7.062], [8.452, 8.052, 13.227], [7.789, -0.037, 12.332], [9.779, 3.706, 9.732], [5.689, 5.633, 11.51], [1.055, 6.288, 7.628], [0.549, 6.578, 11.166], [5.115, 3.692, 15.653], [1.317, 7.613, 8.518], [8.477, 8.974, 11.904], [0.813, 2.128, 5.787], [0.616, 7.537, 12.499], [2.126, 0.716, 7.68], [2.608, 8.95, 12.244], [3.031, 2.545, 12.035], [6.137, 9.443, 6.066], [7.449, 4.583, 9.902], [1.512, 7.295, 10.071], [4.161, 8.528, 12.293], [9.749, 0.983, 16.145], [0.407, 2.688, 12.56], [5.452, 5.758, 7.189], [4.347, 2.162, 11.111], [3.242, 7.932, 6.398], [4.287, 6.706, 6.582], [4.718, 8.228, 10.748], [4.372, 2.923, 6.591], [5.309, 5.519, 8.796], [1.512, 1.969, 11.623], [1.154, 5.168, 11.687], [1.436, 2.031, 15.284], [0.071, 4.52, 13.498], [2.474, 4.041, 22.152], [4.224, 5.455, 22.638], [10.094, 7.902, 14.75], [0.346, 2.334, 17.166], [4.224, 10.702, 22.651], [5.979, 6.567, 22.358], [5.968, 10.555, 19.666], [9.473, 4.037, 22.156], [0.724, 5.452, 22.638], [9.396, 6.428, 19.786], [7.845, 10.767, 20.623], [2.474, 1.315, 22.355], [9.39, 9.668, 19.766], [4.223, 9.328, 24.123], [8.797, 4.7, 16.328], [7.72, 4.08, 24.111], [2.446, 1.028, 19.571], [6.713, 2.034, 19.156], [9.475, 2.786, 23.74], [2.473, 9.289, 22.168], [4.221, 4.083, 24.109], [0.725, 10.7, 22.651], [7.55, 1.002, 14.785], [0.182, 8.04, 19.526], [5.777, 8.538, 16.259], [7.318, 7.665, 17.063], [4.18, 10.969, 20.54], [7.726, 5.453, 22.641], [0.724, 6.887, 24.169], [6.556, 3.351, 16.392], [4.225, 1.644, 24.168], [5.971, 4.043, 22.154], [5.972, 9.29, 22.168], [8.077, 7.91, 20.224], [7.733, 5.335, 20.492], [0.725, 1.643, 24.17], [0.727, 4.081, 24.109], [7.578, 9.526, 18.339], [2.475, 8.034, 23.747], [3.566, 2.913, 19.611], [7.73, 6.886, 24.172], [9.474, 1.31, 22.36], [5.976, 1.315, 22.358], [0.762, 10.691, 20.52], [5.261, 10.83, 17.819], [4.356, 5.876, 20.49], [7.296, 6.023, 15.787], [9.476, 6.565, 22.354], [9.472, 9.286, 22.167], [4.224, 6.888, 24.167], [6.16, 7.096, 20.217], [7.723, 10.7, 22.653], [5.975, 2.791, 23.739], [9.559, 0.826, 18.627], [2.109, 4.175, 20.007], [8.821, 8.524, 16.049], [0.499, 5.394, 20.575], [2.475, 2.791, 23.737], [2.258, 5.62, 18.716], [2.473, 6.567, 22.353], [1.911, 4.928, 14.242], [2.343, 1.651, 17.519], [4.132, 9.352, 17.011], [7.725, 1.641, 24.173], [9.476, 8.033, 23.747], [0.725, 9.328, 24.123], [5.976, 8.036, 23.749], [5.038, 8.607, 19.611], [7.72, 9.327, 24.125], [1.176, 7.507, 15.784], [4.161, 2.345, 15.507], [8.901, 2.57, 20.08], [6.288, 6.401, 18.423], [1.275, 0.425, 11.875], [5.506, 4.061, 18.814], [6.911, 6.185, 13.504], [7.561, 1.087, 16.945], [3.514, 5.132, 12.603], [0.343, 9.63, 13.853], [3.196, 10.432, 15.666], [9.635, 5.919, 14.622], [3.332, 7.568, 17.535], [9.004, 6.11, 17.876], [0.884, 2.748, 19.356], [8.827, 4.666, 12.192], [2.261, 5.762, 16.409], [9.535, 1.2, 13.988], [2.637, 7.775, 19.647], [2.703, 9.78, 18.643], [4.399, 7.231, 13.222], [8.882, 3.125, 17.668], [4.297, 4.578, 16.773]]}, "run_times": ["melt and quench of 2 cells with the learned potential PET-MAD, 64 runs (166 atoms): 2,621 to 6,286 s each on 4 vCPUs (AMD EPYC, Intel Xeon).", "r²SCAN relaxation, 128 runs (166 atoms): 142 to 2,035 s each on 16 vCPUs (AMD EPYC, Intel Xeon).", "HSE06 single point, 4 runs (166 atoms): 445 to 639 s each on 16 vCPUs (AMD EPYC)."]}